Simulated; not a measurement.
{"material": "amorphous SiO₂/largely crystalline HfO₂ with an oxide layer of 50% Dy and 50% Ga", "family": "dipole layers between amorphous silica and largely crystalline hafnia", "design": {"dopant": "Ga", "codopant": "Dy", "share": 50}, "added_cations_1e14_per_cm2": {"Dy": 3.63, "Ga": 3.63}, "method": "Learned potentials made this structure. NEP89 quenched the two films, and PET-MAD relaxed them, and then, with every mass set to 25 u, melted the middle of the stack at 5000 K, held it at 3200 K for 4.5 ps, cooled it to 1400 K in 9 ps and then to 100 K, and relaxed it. r²SCAN in our DFT code at 500 eV (PAW, Γ point, dipole correction) then relaxed it for up to 12 steps, towards 0.12 eV/Å. Atoms tagged 0 stayed where the potentials put them, and those tagged 2 moved as one body. The undoped stacks' and crystalline oxides' values were calculated beforehand in our DFT code, with the same PAW files. A threshold shift is the vacuum step of a blank, which is the same stack with a layer of HfO₂, less this stack's. The learned potential is poor for open 4f shells, so it melted Y in place of Dy, and only the DFT relaxation tells the two apart. There Dy is trivalent, with its 4f electrons held in the core, so their levels are left out of the gap.", "check_against_measurements": "This method missed its check: for six elements, differences between mean shifts were 0.32 V off, where 0.25 was allowed and predicting no change gives 0.44. That supports a large change's direction, and not its size. The other quantities are unchecked. Measured with Dy alone, in other stacks: about −0.25 V from a 1 nm cap, of which an unknown share reached the interface (Van Elshocht et al., Journal of Vacuum Science and Technology B 27, 209, 2009). No measured shift was compared for Ga.", "limits": "There is no silicon channel, gate metal or fixed charge, and the layer was put at the interface by hand. The potentials have no explicit long-range electrostatics. PET-MAD's energies favour large dipoles more than r²SCAN's do, so it probably exaggerates differences between layers. The slab's free faces can set its gap. The melt's height is fixed by an assumed volume for each oxide, which the added thickness mostly repeats.", "note": "This is one small glass. Its step scatters from glass to glass by 0.6 to 1.2 V, depending on the layer, so only the mean of many is a prediction. A state's shares are as our DFT code divides it among the atoms, and another division would give other shares.", "caution": "Some of these results are doubtful; see the notes after them.", "zero_of_the_shifts": "The blank only adds HfO₂ to HfO₂, which should shift nothing, yet its vacuum step lies 0.26 ± 0.05 V from that of the stack with no layer, for an unknown cause. So the zero of these shifts is unsure by about that much, and those from the blank were mostly more negative than the measured ones. This layer's mean shift is negative from the blank and positive from the stack with no layer, so the calculation doesn't show which way it moves a threshold.", "threshold_shift_of_all_cells_V": {"mean": -0.204, "standard_error": 0.069, "cells": 127, "mean_from_the_stack_with_no_layer": 0.061}, "r2SCAN": {"vacuum_step_hafnia_less_silica_eV": 0.174, "slab_gap_eV": 4.49, "highest_filled_state_shares": {"Si": 0.0, "O": 0.94, "Hf": 0.06, "Dy": 0.0, "Ga": 0.0}, "lowest_empty_state_shares": {"Si": 0.02, "O": 0.54, "Hf": 0.33, "Dy": 0.03, "Ga": 0.08}, "threshold_shift_V": -0.571, "largest_force_left_eV_per_angstrom": 0.108, "dopants": {"Dy": {"effective_coordination_number": 5.03, "oxygen_bond_angstrom": 2.25, "share_of_its_oxygens_on_Si": 0.63, "share_of_its_oxygens_on_Hf": 0.42}, "Ga": {"effective_coordination_number": 4.15, "oxygen_bond_angstrom": 1.868, "share_of_its_oxygens_on_Si": 0.25, "share_of_its_oxygens_on_Hf": 0.75}}, "Si_O_Si_bridges": 40, "oxygens_on_one_Si": 16, "O_O_bonds": 0}, "structure_from_the_learned_potentials": {"cell_angstrom": [10.5, 10.5, 30.0], "elements": "Si O O Si Si Si Si O O Si Si O Si O O O O O O Si O O Si O O O O Si O Si O Si O O O O O O Si O O O Si O Si O Si Si O Si O Si Si O O Si O O O O O O O Si O Si O O O O O O O O O O Hf O O O O O O Hf Hf O Hf Hf Hf Hf O Hf O O Hf Hf Hf O O O O O O Hf Hf O O O O O O O Hf O O Hf O O O O O Hf O Hf O O O O O O O Hf O Hf O Hf Hf O O O Hf O Hf Hf O O O O O O Dy O Ga Ga O Dy Dy O Ga Dy O Ga O O", "tags": "11100111110010101000110110011010100010101011100001110010100110110111010111121121121111111211121121112122112111212211122121112212122112112111221111111111111111111111", "positions_angstrom": [[9.005, 1.395, 13.08], [3.984, 4.554, 10.564], [2.78, 9.463, 16.008], [3.596, 3.694, 6.641], [5.059, 10.08, 8.461], [7.406, 5.247, 15.054], [3.372, 7.179, 13.584], [7.974, 8.102, 15.215], [8.747, 0.153, 12.052], [0.441, 8.361, 13.094], [6.963, 6.134, 8.228], [6.933, 4.547, 8.519], [9.571, 9.774, 10.995], [4.485, 0.013, 5.251], [5.24, 3.879, 12.747], [4.47, 0.942, 7.765], [1.888, 7.661, 13.16], [0.477, 1.61, 7.908], [4.698, 9.013, 7.313], [1.615, 8.083, 7.1], [3.992, 6.201, 12.498], [10.08, 5.838, 9.411], [4.222, 6.594, 6.594], [8.64, 3.72, 10.387], [8.488, 5.118, 13.876], [10.227, 4.294, 7.25], [6.672, 10.283, 8.628], [6.23, 0.956, 13.205], [2.804, 0.463, 12.052], [5.058, 1.201, 6.248], [7.471, 2.017, 13.131], [3.952, 9.093, 5.849], [10.1, 0.159, 9.763], [4.401, 7.62, 5.313], [2.312, 8.982, 5.891], [0.42, 6.954, 7.028], [0.012, 3.229, 16.354], [8.428, 6.353, 7.526], [4.422, 3.3, 9.659], [5.656, 6.439, 7.336], [0.398, 9.282, 11.791], [4.059, 3.789, 8.189], [4.027, 0.609, 11.029], [3.549, 2.022, 10.256], [7.383, 3.316, 9.431], [4.502, 2.638, 5.797], [7.608, 0.792, 7.729], [0.862, 3.185, 7.725], [8.03, 2.126, 8.6], [7.505, 7.498, 10.835], [4.228, 8.558, 13.626], [9.344, 5.158, 10.675], [9.959, 5.845, 7.766], [2.048, 3.235, 6.625], [8.662, 8.573, 10.456], [10.395, 0.1, 8.162], [6.724, 7.161, 9.461], [1.39, 3.783, 9.152], [3.802, 5.15, 5.993], [5.453, 0.708, 11.809], [9.295, 0.818, 14.638], [8.996, 0.065, 7.3], [6.689, 3.827, 15.409], [3.944, 4.619, 12.176], [0.916, 9.347, 7.901], [9.897, 5.733, 13.381], [5.946, 2.824, 9.992], [4.294, 9.967, 9.883], [6.688, 1.162, 6.412], [10.359, 4.966, 11.957], [2.917, 7.122, 7.509], [8.158, 6.074, 11.224], [4.143, 0.184, 20.869], [10.011, 5.38, 18.73], [6.605, 8.375, 20.83], [6.862, 0.294, 24.749], [0.587, 3.756, 18.256], [10.244, 2.27, 12.597], [8.792, 6.07, 23.109], [2.043, 4.603, 17.154], [9.736, 7.298, 12.967], [10.056, 4.03, 22.368], [1.725, 1.651, 14.794], [8.517, 0.894, 18.526], [6.222, 8.259, 13.973], [6.912, 4.742, 19.552], [1.174, 0.321, 18.809], [3.891, 5.276, 16.83], [0.426, 2.445, 21.394], [5.39, 5.87, 23.619], [9.231, 7.511, 20.966], [5.665, 2.257, 21.809], [2.414, 9.314, 18.67], [3.703, 9.462, 23.577], [5.69, 9.976, 19.97], [0.006, 6.003, 21.793], [7.729, 7.648, 22.403], [4.331, 2.766, 20.316], [1.46, 3.818, 20.173], [5.636, 6.024, 17.59], [6.774, 4.872, 24.593], [10.124, 2.075, 19.348], [0.494, 7.571, 22.873], [5.622, 9.913, 23.559], [9.707, 7.349, 18.92], [9.974, 9.74, 19.664], [7.536, 2.737, 22.66], [6.334, 6.11, 21.841], [4.885, 3.518, 17.681], [3.648, 7.93, 21.279], [2.114, 2.533, 22.494], [4.973, 8.314, 18.828], [2.866, 0.605, 22.322], [6.188, 7.941, 23.729], [2.196, 1.957, 18.168], [5.987, 6.503, 19.868], [7.69, 7.298, 18.734], [6.508, 0.326, 21.942], [4.748, 4.157, 22.596], [6.969, 1.011, 19.682], [3.636, 6.602, 24.121], [3.175, 4.29, 21.266], [10.336, 0.39, 17.106], [6.879, 7.533, 16.908], [8.671, 9.328, 23.02], [10.015, 0.862, 22.464], [2.954, 6.97, 17.544], [9.027, 2.457, 24.698], [5.444, 8.643, 16.107], [1.963, 5.696, 22.087], [4.583, 1.348, 23.146], [6.867, 4.099, 17.724], [10.165, 8.082, 17.076], [8.304, 0.986, 23.58], [6.621, 7.946, 12.076], [10.309, 9.401, 21.766], [8.429, 4.113, 23.794], [7.969, 2.482, 17.574], [1.492, 0.758, 20.705], [0.993, 7.176, 20.038], [2.586, 7.729, 22.877], [1.581, 9.66, 22.625], [2.89, 7.499, 19.504], [9.2, 9.5, 15.869], [7.888, 9.766, 17.373], [5.045, 1.47, 14.252], [4.753, 0.404, 18.162], [3.217, 6.455, 15.03], [6.779, 10.137, 13.909], [2.529, 3.925, 12.658], [1.557, 7.627, 15.988], [3.815, 3.965, 15.284], [5.244, 3.295, 14.446], [4.121, 9.332, 17.306], [0.336, 9.072, 14.552], [1.36, 2.826, 11.152], [3.157, 0.168, 14.225], [7.958, 5.61, 16.551], [0.161, 1.564, 15.699], [1.712, 3.892, 14.893], [0.489, 5.68, 14.545], [4.027, 2.091, 18.537], [3.993, 5.679, 19.922], [6.226, 6.332, 14.785]]}, "structure_after_r2SCAN": {"cell_angstrom": [10.5, 10.5, 30.0], "elements": "Si O O Si Si Si Si O O Si Si O Si O O O O O O Si O O Si O O O O Si O Si O Si O O O O O O Si O O O Si O Si O Si Si O Si O Si Si O O Si O O O O O O O Si O Si O O O O O O O O O O Hf O O O O O O Hf Hf O Hf Hf Hf Hf O Hf O O Hf Hf Hf O O O O O O Hf Hf O O O O O O O Hf O O Hf O O O O O Hf O Hf O O O O O O O Hf O Hf O Hf Hf O O O Hf O Hf Hf O O O O O O Dy O Ga Ga O Dy Dy O Ga Dy O Ga O O", "tags": "11100111110010101000110110011010100010101011100001110010100110110111010111121121121111111211121121112122112111212211122121112212122112112111221111111111111111111111", "positions_angstrom": [[9.117, 1.421, 13.07], [3.985, 4.564, 10.554], [2.957, 9.564, 15.998], [3.596, 3.694, 6.641], [5.059, 10.08, 8.461], [7.634, 5.334, 15.044], [3.549, 7.282, 13.596], [8.131, 8.263, 15.283], [8.907, 0.095, 12.135], [0.575, 8.466, 13.126], [6.963, 6.134, 8.228], [6.933, 4.547, 8.519], [9.68, 9.756, 11.005], [4.485, 0.013, 5.251], [5.382, 4.111, 12.728], [4.47, 0.942, 7.765], [2.054, 7.88, 13.382], [0.477, 1.61, 7.908], [4.698, 9.013, 7.313], [1.615, 8.083, 7.1], [3.939, 6.317, 12.396], [10.1, 5.858, 9.402], [4.222, 6.594, 6.594], [8.659, 3.753, 10.382], [8.746, 5.131, 13.903], [10.227, 4.294, 7.25], [6.672, 10.283, 8.628], [6.331, 1.047, 13.142], [2.899, 0.449, 12.083], [5.058, 1.201, 6.248], [7.595, 2.072, 13.003], [3.952, 9.093, 5.849], [10.123, 0.169, 9.762], [4.401, 7.62, 5.313], [2.312, 8.982, 5.891], [0.42, 6.954, 7.028], [0.23, 3.348, 16.382], [8.428, 6.353, 7.526], [4.441, 3.308, 9.66], [5.656, 6.439, 7.336], [0.547, 9.262, 11.737], [4.059, 3.789, 8.189], [4.084, 0.615, 11.033], [3.583, 2.025, 10.265], [7.405, 3.328, 9.436], [4.502, 2.638, 5.797], [7.608, 0.792, 7.729], [0.862, 3.185, 7.725], [8.03, 2.126, 8.6], [7.593, 7.514, 10.847], [4.435, 8.633, 13.61], [9.397, 5.172, 10.68], [9.959, 5.845, 7.766], [2.048, 3.235, 6.625], [8.764, 8.567, 10.444], [10.395, 0.1, 8.162], [6.782, 7.136, 9.492], [1.39, 3.783, 9.152], [3.802, 5.15, 5.993], [5.538, 0.74, 11.762], [9.374, 0.963, 14.669], [8.996, 0.065, 7.3], [6.909, 3.911, 15.388], [4.019, 4.718, 12.164], [0.916, 9.347, 7.901], [10.125, 5.759, 13.36], [5.966, 2.848, 10.006], [4.304, 9.966, 9.885], [6.688, 1.162, 6.412], [10.492, 4.979, 11.904], [2.917, 7.122, 7.509], [8.256, 6.106, 11.285], [4.427, 0.165, 20.86], [10.292, 5.498, 18.778], [6.878, 8.462, 20.814], [7.154, 0.367, 24.726], [0.82, 3.85, 18.283], [10.35, 2.273, 12.537], [9.084, 6.144, 23.085], [2.273, 4.686, 17.186], [9.943, 7.327, 12.979], [10.348, 4.103, 22.344], [1.848, 1.725, 14.786], [8.738, 1.044, 18.595], [6.409, 8.36, 14.0], [7.151, 4.811, 19.54], [1.417, 0.411, 18.796], [4.108, 5.373, 16.861], [0.715, 2.52, 21.402], [5.682, 5.944, 23.595], [9.511, 7.595, 20.954], [5.971, 2.335, 21.775], [2.702, 9.431, 18.661], [3.995, 9.535, 23.553], [5.989, 10.069, 19.943], [0.293, 6.079, 21.776], [8.021, 7.722, 22.379], [4.567, 2.798, 20.322], [1.731, 3.903, 20.163], [5.866, 6.099, 17.576], [7.067, 4.945, 24.569], [10.379, 2.169, 19.38], [0.787, 7.645, 22.849], [5.914, 9.986, 23.535], [9.95, 7.463, 18.927], [10.217, 9.849, 19.665], [7.828, 2.81, 22.636], [6.635, 6.178, 21.816], [5.123, 3.598, 17.699], [3.968, 7.919, 21.258], [2.406, 2.607, 22.47], [5.264, 8.395, 18.783], [3.159, 0.679, 22.298], [6.48, 8.014, 23.705], [2.445, 2.032, 18.149], [6.231, 6.572, 19.882], [7.945, 7.357, 18.745], [6.8, 0.399, 21.918], [5.04, 4.231, 22.572], [7.161, 1.249, 19.718], [3.928, 6.675, 24.097], [3.455, 4.357, 21.258], [10.522, 0.532, 17.122], [7.053, 7.655, 16.967], [8.963, 9.401, 22.997], [10.307, 0.935, 22.44], [3.154, 7.085, 17.518], [9.319, 2.531, 24.675], [5.615, 8.727, 16.099], [2.255, 5.77, 22.063], [4.875, 1.421, 23.122], [7.092, 4.187, 17.71], [10.399, 8.218, 17.087], [8.596, 1.06, 23.556], [6.746, 8.033, 12.08], [10.602, 9.47, 21.757], [8.721, 4.186, 23.77], [8.258, 2.61, 17.581], [1.788, 0.839, 20.676], [1.265, 7.341, 20.042], [2.878, 7.802, 22.853], [1.873, 9.734, 22.601], [3.152, 7.595, 19.484], [9.37, 9.634, 15.951], [8.072, 9.894, 17.492], [5.164, 1.636, 14.159], [5.012, 0.492, 18.141], [3.465, 6.535, 15.031], [6.866, 10.262, 13.907], [2.673, 3.95, 12.708], [1.762, 7.737, 15.94], [4.052, 4.048, 15.324], [5.456, 3.449, 14.398], [4.312, 9.438, 17.304], [0.383, 9.218, 14.544], [1.449, 2.932, 11.185], [3.32, 0.278, 14.23], [8.167, 5.729, 16.536], [0.271, 1.696, 15.689], [1.948, 3.949, 14.962], [0.763, 5.709, 14.472], [4.275, 2.163, 18.537], [4.233, 5.732, 19.846], [6.474, 6.409, 14.696]]}, "notes_on_the_results": {"known_limit": "Where our DFT code holds a lanthanide's 4f shell in the core, it uses pslibrary's PAW files with an added f projector. That projector was set by agreement with VASP, so a repeat in VASP isn't wholly independent. "}, "run_times": ["melt and quench of 2 cells with the learned potential PET-MAD, 64 runs (164 atoms): 2,379 to 7,115 s each on 4 vCPUs (AMD EPYC, Intel Xeon).", "r²SCAN relaxation in our DFT code, 128 runs (164 atoms): 133 to 1,207 s each on 16 vCPUs (AMD EPYC, Intel Xeon).", "HSE06 single point in our DFT code, 4 runs (164 atoms): 446 to 975 s each on 16 vCPUs (AMD EPYC, Intel Xeon)."]}